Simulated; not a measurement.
{"formula": "Mg3(TeO3)2Cl2", "space_group": "C2/m", "property": "band gap under pressure", "method": {"name": "r²SCAN+rVV10, from cells of slightly less and more volume with the shape and atoms relaxed, at 0 K", "program": "dft", "known_error": "In our tests of r²SCAN on nine mostly stiff crystals without moments, the gap's dE/d ln V was on average 1.0 eV from the measured one and its dE/dP 7 meV per GPa, though a soft crystal's error per GPa can be many times that."}, "notes": ["Its molecules, chains or layers are only weakly bound to one another, so the modulus, and any slope per GPa, is rough.", "The slopes leave out spin–orbit coupling, which can change them.", "The remaining notes are on the crystal's structure and ground state.", "The gap in r²SCAN+rVV10 is typically 20 to 30% too narrow, by our tests."], "caution": "Some of these results are doubtful; see the notes after them.", "values": {"gap_slope_with_pressure_meV_per_GPa": -190, "gap_slope_with_log_volume_eV": 4.7, "least_direct_gap_slope_with_log_volume_eV": 5.09, "hydrostatic_bulk_modulus_GPa": 24.7}, "structure": {"cell": {"a": 9.443, "b": 6.505, "c": 7.734, "beta": 110.98}, "sites": [["Mg", "2a", 0, 0, 0], ["Mg", "4i", 0.4324, 0, 0.1503], ["Te", "4i", 0.1543, 0, 0.7245], ["Cl", "4i", 0.2683, 0, 0.3377], ["O", "4i", 0.3592, 0, 0.8679], ["O", "8j", 0.0837, 0.1947, 0.854]], "relaxed_in": "r²SCAN+rVV10", "starting_structure": "a calculated one, made by putting other elements into a structure from the Materials Project or the Crystallography Open Database and relaxing it with the learned potential PET-OMat"}, "ground_state": {"method": "r²SCAN+rVV10", "program": "dft", "energy_above_hull_meV_per_atom": 39, "band_gap_eV": 3.94, "band_gap_with_spin_orbit_eV": 3.93, "magnetic_order": "none"}, "notes_on_the_results": {"notes": ["With 2% less and more volume (steps of 0.02 in ln V), and the shape and atoms relaxed, the pressure changes by +0.55 and −0.44 GPa, which is a bulk modulus of 24.7 GPa. Each 1% of volume changes a by −0.05%, b by 0.12% and c by 0.73%, and the angles too.", "The r²SCAN+rVV10 gap changes by −97 meV when squeezed and by +91 meV when stretched, so dE/d ln V is 4.70 eV and dE/dP is −190.2 meV per GPa.", "The least direct gap changes by −106 meV when squeezed and by +98 meV when stretched, so its dE/d ln V is 5.09 eV and its dE/dP is −205.6 meV per GPa.", "In this method a strain lowers the structure's energy, so it is mechanically unstable, and these results are for it with its symmetry kept."]}, "run_times": {"this_property": ["r²SCAN+rVV10 relaxation in a fixed cell, 7 runs (13 atoms, 192 k-points): from 12 s (1 step) to 32 s (5 steps) on 16 vCPUs (Intel Xeon), summing to 2.6 min.", "r²SCAN+rVV10 single point with band energies, 3 runs (13 atoms, 48 k-points): from 6 s (bands at 58 k-points) to 7 s (bands at 53 k-points) on 16 vCPUs (Intel Xeon), summing to 20 s.", "Together these used 47 vCPU-minutes."]}}